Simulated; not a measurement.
{"formula": "MgPdF6", "space_group": "R-3", "property": "infrared spectrum", "method": {"name": "r²SCAN, from the harmonic vibrations at Γ and the Born charges", "program": "dft", "known_error": "In our tests of r²SCAN on 200 measured infrared and Raman lines of 41 crystals, half of the frequencies were within 1.6% and nine in ten within 7%, soft ones worst, but no intensity was compared with a measurement."}, "notes": ["By symmetry, the optical modes are 3Ag + 3Eg, seen in Raman spectra alone; and 4Au + 4Eu, seen in infrared spectra alone.", "The lines are at their harmonic, transverse frequencies. Stability away from Γ wasn't calculated. Intensities are areas, averaged over directions and for a mole of the formula as it's written. A relative one has the largest as 100, and is null where symmetry forbids the line. Brackets give the direction of the field that is absorbed. Only the main shares of the kinetic energy are given. A line with no motion named may still stretch bonds.", "The remaining notes are on the crystal's structure and ground state.", "In our tests on compounds of Rh, Ir, Pd, Pt or Au with oxygen or a halogen, the gap in r²SCAN was typically 30 to 50% narrower than HSE06's, which may itself be too wide."], "structure": {"cell": {"a": 4.953, "c": 13.546}, "sites": [["Mg", "3a", 0, 0, 0], ["Pd", "3b", 0, 0, 0.5], ["F", "18f", 0.009, 0.3634, 0.2488]], "relaxed_in": "r²SCAN", "starting_structure": "a measured one from the Crystallography Open Database"}, "values": {"infrared_active_lines": 8, "strongest_line_cm-1": 592, "its_intensity_km_per_mol": 877, "total_intensity_km_per_mol": 2236, "highest_polar_longitudinal_frequency_cm-1": 676, "lines": [{"frequency_cm-1": 146, "symmetry": "Eg", "relative_intensity": null, "raman_active": true, "kinetic_energy": "F 100%"}, {"frequency_cm-1": 215, "symmetry": "Eu (⊥ c)", "relative_intensity": 4, "raman_active": false, "kinetic_energy": "F 93%"}, {"frequency_cm-1": 220, "symmetry": "Ag", "relative_intensity": null, "raman_active": true, "kinetic_energy": "F 100%"}, {"frequency_cm-1": 242, "symmetry": "Au (∥ c)", "relative_intensity": 13, "raman_active": false, "kinetic_energy": "F 66%, Mg 34%"}, {"frequency_cm-1": 259, "symmetry": "Ag", "relative_intensity": null, "raman_active": true, "kinetic_energy": "F 100%"}, {"frequency_cm-1": 272, "symmetry": "Eu (⊥ c)", "relative_intensity": 16, "raman_active": false, "kinetic_energy": "F 42%, Mg 38%, Pd 20%"}, {"frequency_cm-1": 277, "symmetry": "Eg", "relative_intensity": null, "raman_active": true, "kinetic_energy": "F 100%"}, {"frequency_cm-1": 278, "symmetry": "Au (∥ c)", "relative_intensity": 2, "raman_active": false, "kinetic_energy": "F 79%, Pd 21%"}, {"frequency_cm-1": 385, "symmetry": "Au (∥ c)", "relative_intensity": 25, "raman_active": false, "kinetic_energy": "Mg 56%, F 35%", "motion": "stretches Mg–F"}, {"frequency_cm-1": 388, "symmetry": "Eu (⊥ c)", "relative_intensity": 42, "raman_active": false, "kinetic_energy": "Mg 45%, F 44%", "motion": "stretches Mg–F"}, {"frequency_cm-1": 567, "symmetry": "Eg", "relative_intensity": null, "raman_active": true, "kinetic_energy": "F 100%", "motion": "stretches Pd–F"}, {"frequency_cm-1": 592, "symmetry": "Eu (⊥ c)", "relative_intensity": 100, "raman_active": false, "kinetic_energy": "F 75%, Pd 25%", "motion": "stretches Pd–F"}, {"frequency_cm-1": 594, "symmetry": "Au (∥ c)", "relative_intensity": 53, "raman_active": false, "kinetic_energy": "F 73%, Pd 27%", "motion": "stretches Pd–F"}, {"frequency_cm-1": 607, "symmetry": "Ag", "relative_intensity": null, "raman_active": true, "kinetic_energy": "F 100%", "motion": "stretches Pd–F"}]}, "ground_state": {"method": "r²SCAN", "program": "dft", "energy_above_hull_meV_per_atom": 0, "magnetic_order": "none"}, "notes_on_the_results": {"notes": ["The Born charges, as means over directions and each element's atoms, are 2.54 for Mg, 3.01 for Pd and −0.92 for F."]}, "run_times": {"this_property": ["r²SCAN DFPT Γ-point phonons, permittivity and Born charges with their ground state (8 atoms, 196 k-points, 196-point k-mesh for the density and further k-points of its own for the field's response): 15 s on 16 vCPUs (AMD EPYC)."]}}